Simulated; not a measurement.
{"formula": "Ca8GaGe2", "space_group": "C2/m", "property": "magnetic ground state among collinear orders", "method": {"name": "r²SCAN", "program": "dft", "known_error": "On metals with no moment on V to Ni or in an f shell in our tests, it told rightly whether a magnet has a net moment or is an antiferromagnet in 4 of 7, gave moments to 7 of 18 that have no magnetic order, and made weak magnets' moments several times too large. Its competing phases and elements may have used any of our builds. Put on one zero, their energies agreed within 0.13 meV per atom in nine of ten, but about one magnetic run in fifty ended in another state."}, "notes": ["The moments are spins alone, and a site's is that within a sphere whose radius is about 0.4 of its atom's shortest bond.", "A label such as Ca1 counts that element's sites, in the structure's order.", "The polarisation is averaged over about 0.1 eV."], "caution": "Some of these results are doubtful; see the notes after them.", "structure": {"cell": {"a": 19.139, "b": 5.076, "c": 7.127, "beta": 103.67}, "sites": [["Ca", "4i", 0.0916, 0, 0.4426], ["Ca", "4i", 0.1637, 0, 0.9634], ["Ca", "4i", 0.2887, 0, 0.6819], ["Ca", "4i", 0.4628, 0, 0.2045], ["Ga", "2a", 0, 0, 0], ["Ge", "4i", 0.307, 0, 0.2753]], "relaxed_in": "r²SCAN", "starting_structure": "a calculated one from the Alexandria database"}, "values": {"magnetic_order": "ferromagnetic", "kind_of_order_is_decided_in_this_method": true, "net_moment_μB_per_formula_unit": 0.66, "magnetisation_T": 0.023, "site_moments_μB": {"Ca1": 0.04, "Ca2": 0.05, "Ca3": 0.06, "Ga": -0.17}, "spin_polarisation_at_fermi_level_percent": 57, "list_of_orders": [{"order": "parallel spins", "energy_meV_per_magnetic_atom": -23}, {"order": "parallel spins (0.1 μB on Ga)", "energy_meV_per_magnetic_atom": 0}, {"order": "no moments", "energy_meV_per_magnetic_atom": 87}]}, "ground_state": {"method": "r²SCAN", "program": "dft", "energy_above_hull_meV_per_atom": 76}, "notes_on_the_results": {"notes": ["By their coarse meshes of k-points, the list's energies can be several meV off.", "DFT often gives a metal weak moments that the real one lacks, so this one's may not be real.", "This is the lowest state found from eight collinear starts. The list's distances and energies, per Ga, are from rougher runs with fewer k-points, on the structure relaxed from parallel spins. With the two compared states relaxed and with the full k-points, the best other state lies 106 meV per Ga higher. Most of the moment lies outside the spheres of the atoms that count as magnetic, so these energies aren't couplings between those atoms' spins."]}}